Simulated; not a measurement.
{"formula": "La3Cu2Sn7", "space_group": "Cmmm", "property": "orbital make-up of the electronic states", "method": {"name": "r²SCAN, with Löwdin's projections of the states", "program": "our DFT code", "known_error": "In our tests on 61 crystals, our DFT code and VASP agreed within 0.05 eV on a centre and 1 point on a share nine times in ten, but another choice of orbitals often changes a share by 10 to 60% of itself, and typically moves a centre by 0.1 eV, or by 0.3 for an early metal's d and 0.7 for a metal's p."}, "notes": ["Our DFT code projects the states on free atoms' orbitals, made orthogonal by Löwdin's method, and our own script averages over energy, so counts and shares are approximate.", "A shell's centre is the mean energy of the middle 80% of its filled states, over all its element's atoms, and its marks are the means around their 10% and 90% points. Its count includes its share of the bonds, so a formally empty shell has one too.", "Energies are from the Fermi level, and states are counted down to −12 eV, or −17 for La 5d, Sn 5s and Sn 5p. A shell may have gaps between its marks, so its centre is a mean and needn't be a level. Weight in a distant band can pull a mark far out, and the centre too.", "Densities of states are of both spins, and are converged to about 5%, except beside narrow peaks and in dips. Those at the Fermi level are averaged over about 0.1 eV, so beside a steep edge they take in its tail.", "The rest of the states lies in shells that aren't named, such as most elements' outer s, or in no orbital, as between the atoms. Most metals' empty p shells aren't projected on, so their neighbours' counts and shares take in part of that weight.", "The d shell of La is wide enough to take in part of the neighbours' states, so its weight in the filled states and at the Fermi level can be too high.", "The f shell of La is empty in the free atom, so its count is mixed in from other states, and its weight in the filled states and at the Fermi level depends much on the projection.", "These states are calculated without spin–orbit coupling, which would split Sn 5p."], "structure": {"cell": {"a": 4.653, "b": 28.103, "c": 4.695}, "sites": [["La", "2a", 0, 0, 0], ["La", "4j", 0, 0.3168, 0.5], ["Cu", "4i", 0, 0.1303, 0], ["Sn", "2c", 0.5, 0, 0.5], ["Sn", "4i", 0, 0.2204, 0], ["Sn", "4i", 0, 0.4122, 0], ["Sn", "4j", 0, 0.0881, 0.5]], "relaxed_in": "r²SCAN", "starting_structure": "a calculated one from the Alexandria database"}, "values": {"filled_shells": {"La 5d": {"electrons_per_atom": 2.3, "centre_eV": -2.59, "lower_mark_eV": -7.6, "upper_mark_eV": -0.6}, "La 4f": {"electrons_per_atom": 0.2, "centre_eV": -1.46, "lower_mark_eV": -4.8, "upper_mark_eV": -0.2}, "Cu 3d": {"electrons_per_atom": 9.7, "centre_eV": -3.86, "lower_mark_eV": -4.4, "upper_mark_eV": -2.9}, "Sn 5s": {"electrons_per_atom": 1.4, "centre_eV": -7.55, "lower_mark_eV": -9.7, "upper_mark_eV": -2.9}, "Sn 5p": {"electrons_per_atom": 2.7, "centre_eV": -2.99, "lower_mark_eV": -6.9, "upper_mark_eV": -0.9}}, "states_at_the_fermi_level_per_eV_per_atom": 0.42, "mean_states_per_eV_per_atom_in_ranges_from_the_fermi_level": {"−1.5 to 0 eV": 0.43, "−0.3 to 0 eV": 0.32, "0 to 0.3 eV": 0.43, "0 to 1.5 eV": 0.81}, "shares_at_the_fermi_level_percent": {"Sn 5p": 43, "La 5d": 30, "Sn 5s": 9, "La 4f": 8, "Cu 3d": 4, "the rest": 5}, "states_at_the_fermi_level_per_eV_per_atom_of_its_element": {"La 5d": 0.5, "La 4f": 0.14, "Cu 3d": 0.098, "Sn 5s": 0.064, "Sn 5p": 0.31}}, "ground_state": {"method": "r²SCAN", "program": "our DFT code", "energy_above_hull_meV_per_atom": 36, "magnetic_order": "none"}, "notes_on_the_results": {"notes": ["Within 1.5 eV of the Fermi level the density of states, per eV and atom and averaged over about 0.1 eV, is highest (2.95) at the upper end of that range. Within 1.5 eV of the Fermi level it is lowest (0.26) at −0.25 eV."]}, "run_times": {"this_property": ["Our DFT code, r²SCAN single point with density of states (12 atoms, 8×8×8 k-mesh, 14×14×14 k-mesh for the density of states): 1.7 min on 16 vCPUs (AMD EPYC)."]}}